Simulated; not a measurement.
{"formula": "PrZn2Al2", "space_group": "I4/mmm", "property": "electric field gradients and quadrupole couplings", "method": {"name": "r²SCAN", "program": "our DFT code", "known_error": "In our tests on 74 crystals, 83 quadrupole couplings of various elements lay typically 10% from the measured ones, and within 25% four times in five, though small ones can be far off."}, "notes": ["The gradients are for atoms at rest. Vzz is the tensor's principal value of largest size. A coupling is the size of eQVzz/h, for the isotope's tabulated quadrupole moment Q (Stone, IAEA, INDC(NDS)-0833, 2021).", "In our tests on five metals of lanthanides with 4f in the core, each relaxed in both codes, our DFT code's and VASP's gradients at atoms other than the lanthanide and Pt differed by up to a quarter, and small ones and their asymmetries by more.", "Any hyperfine field from the 4f moments of Pr is left out.", "The remaining notes are on the crystal's structure and ground state.", "Pr is calculated as trivalent, with its 4f electrons held in the core, so their moment and levels are left out. Its PAW file is pslibrary's, regenerated with an added f projector that was set by agreement with VASP."], "caution": "Some of these results are doubtful; see the notes after them.", "structure": {"cell": {"a": 4.201, "c": 10.891}, "sites": [["Pr", "2a", 0, 0, 0], ["Zn", "4e", 0, 0, 0.3878], ["Al", "4d", 0, 0.5, 0.25]], "relaxed_in": "r²SCAN", "starting_structure": "a measured one from the Crystallography Open Database"}, "values": {"sites": {"Pr": {"Vzz_1e21_V_per_m2": null}, "Zn": {"Vzz_1e21_V_per_m2": 0.05, "asymmetry": 0.0, "isotope": "67Zn", "quadrupole_coupling_size_MHz": 0.14, "highest_NQR_line_MHz": 0.042}, "Al": {"Vzz_1e21_V_per_m2": -1.68, "asymmetry": 0.0, "Vzz_axis": "along c", "isotope": "27Al", "quadrupole_coupling_size_MHz": 5.97, "highest_NQR_line_MHz": 1.79}}}, "ground_state": {"method": "r²SCAN", "program": "our DFT code", "energy_above_hull_meV_per_atom": 0, "magnetic_order_without_4f_moments": "none"}, "notes_on_the_results": {"notes": ["In 10²¹ V/m², Vzz comes out as +6.28 (asymmetry 0.00) at Pr. That isn't given as a value, since the 4f electrons are frozen as a round shell, which leaves out their own gradient.", "By Löwdin's projections, Al's p orbital along the axis of Vzz holds 1.05 electrons, and the two across it 0.83 each on average. These counts move charge from anions to cations, so they compare only between sites with like neighbours, and to about 0.03 electron. In our tests such counts followed large changes of a gradient, but not always those of about 10%.", "At Zn, a coarser mesh of k-points may change the gradient by up to a quarter, or by 0.04 × 10²¹ V/m² where it is small."]}, "run_times": {"this_property": ["Our DFT code, r²SCAN single point with electric field gradients, 2 runs (5 atoms): 13 s (1,944 k-points) and 19 s (4,000 k-points) on 4 vCPUs (AMD EPYC).", "Our DFT code, r²SCAN single point (5 atoms, 864 k-points): 8 s on 4 vCPUs (AMD EPYC).", "Together these used 2.7 vCPU-minutes."]}}